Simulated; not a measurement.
{"formula": "BaAs2", "space_group": "Pc", "property": "orbital make-up of the electronic states", "method": {"name": "r²SCAN+rVV10, with Löwdin's projections of the states", "program": "our DFT code", "known_error": "In our tests on 61 crystals, our DFT code and VASP agreed within 0.05 eV on a centre and 1 point on a share nine times in ten, but another choice of orbitals often changes a share by 10 to 60% of itself, and typically moves a centre by 0.1 eV, or by 0.3 for an early metal's d and 0.7 for a metal's p."}, "notes": ["Our DFT code projects the states on free atoms' orbitals, made orthogonal by Löwdin's method, and our own script averages over energy, so counts and shares are approximate.", "A shell's centre is the mean energy of the middle 80% of its filled states, over all its element's atoms, and its marks are the means around their 10% and 90% points. Its count includes its share of the bonds, so a formally empty shell has one too.", "Energies are from the valence-band top, and states are counted down to −17 eV. A shell may have gaps between its marks, so its centre is a mean and needn't be a level. Weight in a distant band can pull a mark far out, and the centre too.", "The shares of the highest filled and the lowest empty state are means over any states that are degenerate with them. Those within 0.3 eV can differ, since a flatter band nearby can outweigh that state.", "The rest of the states lies in shells that aren't named, such as most elements' outer s, or in no orbital, as between the atoms. Most metals' empty p shells aren't projected on, so their neighbours' counts and shares take in part of that weight.", "The empty d shell of Ba is projected on for the shares, and not for the counts.", "The d shell of Ba is wide enough to take in part of the neighbours' states, so its weight in the filled states can be too high.", "These states are calculated without spin–orbit coupling, which would split Ba 5p."], "caution": "The crystal's structure or ground state is in some doubt; see the notes after the results.", "values": {"filled_shells": {"Ba 5p": {"electrons_per_atom": 6.0, "centre_eV": -13.56, "lower_mark_eV": -14.1, "upper_mark_eV": -12.6}, "As 4s": {"electrons_per_atom": 1.7, "centre_eV": -10.51, "lower_mark_eV": -13.5, "upper_mark_eV": -6.0}, "As 4p": {"electrons_per_atom": 3.9, "centre_eV": -2.64, "lower_mark_eV": -7.3, "upper_mark_eV": -0.6}}, "shares_within_0.3_eV_of_the_valence_band_top_percent": {"As 4p": 77, "Ba 5d": 16, "As 4s": 2, "the rest": 5}, "shares_within_0.3_eV_of_the_conduction_band_bottom_percent": {"As 4p": 48, "Ba 5d": 35, "As 4s": 9, "the rest": 9}, "shares_of_the_highest_filled_state_percent": {"As 4p": 82, "Ba 5d": 13, "As 4s": 1, "the rest": 4}, "shares_of_the_lowest_empty_state_percent": {"As 4p": 45, "Ba 5d": 39, "As 4s": 7, "the rest": 9}}, "structure": {"cell": {"a": 6.58, "b": 12.606, "c": 8.099, "beta": 127.96}, "sites": [["Ba", "2a", 0, 0.0771, 0], ["Ba", "2a", 0.2791, 0.2741, 0.5697], ["Ba", "2a", 0.5516, 0.4163, 0.2027], ["As", "2a", 0.1051, 0.4885, 0.2394], ["As", "2a", 0.4305, 0.0777, 0.9055], ["As", "2a", 0.5727, 0.1083, 0.4622], ["As", "2a", 0.7189, 0.155, 0.2526], ["As", "2a", 0.8529, 0.3439, 1.0026], ["As", "2a", 0.898, 0.3467, 0.7138]], "relaxed_in": "r²SCAN+rVV10", "starting_structure": "a measured one from the Crystallography Open Database"}, "ground_state": {"method": "r²SCAN+rVV10", "program": "our DFT code", "energy_above_hull_meV_per_atom": 0, "magnetic_order": "none"}, "notes_on_the_results": {"notes": ["The highest energy at which Ba 5p holds most of the states is −12.92 eV, with no empty range between that and the next filled states.", "The remaining notes are on the crystal's structure and ground state.", "At its size, the gap in r²SCAN+rVV10 is typically 20 to 40% too narrow, by our tests, and can be under half the real one."]}, "run_times": {"this_property": ["Our DFT code, r²SCAN+rVV10 single point with density of states, 2 runs (18 atoms, 75 k-points, 405-point k-mesh for the density of states): 2.7 to 2.8 min each on 16 vCPUs (AMD EPYC).", "Of these, the runs added for the analysis of the shells (methods run: r²SCAN+rVV10) used 43 vCPU-minutes.", "Of these, the runs added for the analysis of the band edges (methods run: r²SCAN+rVV10) used 45 vCPU-minutes.", "A calculation may also rest on runs that weren't added for it."]}}